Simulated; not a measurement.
{"formula": "ZnSe3O9", "space_group": "Cc", "property": "band gap under pressure", "method": {"name": "r²SCAN, from cells of slightly less and more volume with the shape and atoms relaxed, at 0 K", "program": "dft", "known_error": "In our tests of r²SCAN on nine mostly stiff crystals without moments, the gap's dE/d ln V was on average 1.0 eV from the measured one and its dE/dP 7 meV per GPa, though a soft crystal's error per GPa can be many times that."}, "notes": ["The remaining notes are on the crystal's structure and ground state.", "The gap in r²SCAN is typically 20 to 30% too narrow, by our tests."], "caution": "Some of these results are doubtful; see the notes after them.", "structure": {"cell": {"a": 11.8, "b": 7.427, "c": 11.169, "beta": 125.86}, "sites": [["Zn", "4a", 0, 0.131, 0], ["Se", "4a", 0.1112, 0.1431, 0.8035], ["Se", "4a", 0.2026, 0.5134, 0.192], ["Se", "4a", 0.3049, 0.1736, 0.5891], ["O", "4a", -0.0058, 0.2165, 0.8272], ["O", "4a", 0.0272, -0.0055, 0.6709], ["O", "4a", 0.0686, 0.3637, 0.656], ["O", "4a", 0.1666, 0.3058, 0.1427], ["O", "4a", 0.1628, 0.0482, 0.5028], ["O", "4a", 0.2377, 0.4025, 0.569], ["O", "4a", 0.3356, 0.5486, 0.3611], ["O", "4a", 0.414, 0.1352, 0.7611], ["O", "4a", 0.3571, 0.1894, 0.4832]], "relaxed_in": "r²SCAN", "starting_structure": "a calculated one from the Alexandria database"}, "values": {"gap_slope_with_pressure_meV_per_GPa": null, "gap_slope_with_log_volume_eV": null, "least_direct_gap_slope_with_log_volume_eV": null, "hydrostatic_bulk_modulus_GPa": null}, "ground_state": {"method": "r²SCAN", "program": "dft", "energy_above_hull_meV_per_atom": 70, "band_gap_eV": 3.64, "magnetic_order": "none"}, "notes_on_the_results": {"notes": ["Under pressure the structure rearranges, with atoms moving by up to 0.17 Å, so the numbers that follow may be far off, and don't count as results. With 2% less and more volume (steps of 0.02 in ln V), and the shape and atoms relaxed, the pressure changes by +0.48 and −0.32 GPa, which is a bulk modulus of 20.0 GPa. Each 1% of volume changes a by −0.05%, b by 0.00% and c by 0.16%, and the angles too. The r²SCAN gap changes by +9 meV when squeezed and by −26 meV when stretched. Those make no single slope. The squeezed side alone gives a dE/d ln V of −0.43 eV and the stretched side −1.29, and neither counts as a result. The least direct gap changes by +30 meV when squeezed and by −42 meV when stretched. Those make no single slope. The squeezed side alone gives a dE/d ln V of −1.49 eV and the stretched side −2.11, and neither counts as a result.", "The remaining notes are on the crystal's structure and ground state.", "The crystal's relaxation moved far from the starting structure."]}, "run_times": {"this_property": ["r²SCAN relaxation in a fixed cell, 9 runs (26 atoms, 96 k-points): from 39 s (6 steps) to 3.4 min (8 steps) on 16 vCPUs, summing to 17 min.", "r²SCAN single point with band energies, 3 runs (26 atoms, 30 k-points): from 12 s (bands at 29 k-points) to 37 s (bands at 28 k-points) on 16 vCPUs, summing to 69 s.", "Together these used 4.9 vCPU-hours."]}}